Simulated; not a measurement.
{"subject": "Diffusion of W in place of Cu, with one Cu vacancy, along the (112)[1-10] symmetric tilt boundary of CuAl2 (θ phase)", "series": ["Vacancies, alone or with a guest, diffusing along the (112)[1-10] symmetric tilt boundary of CuAl2 (θ phase), in which the moving element changes", "Diffusion of W in place of Cu, with one Cu vacancy, along grain boundaries of CuAl2 (θ phase), in which the boundary changes"], "method": "Plane-wave PAW r²SCAN, at a cutoff of 450 eV, with no spin–orbit coupling, zero-point energy, tunnelling or entropy. The periodic cell has 138 sites and one defect, 9.8 Å from its images. Its size is fixed, as are the atoms at its second boundary, 12.1 Å away. The perfect crystal's cell has 96 sites, and meshes that are about as dense. A learned potential proposed the defect's forms and the hops between them, some of several atoms at once, within about 4.5 Å of the boundary. An optimiser of ours then relaxed on r²SCAN's forces the forms that might be lowest, and the forms and saddles of the lowest routes, aiming at 0.03 eV/Å, on 6 k-points and with a Gaussian smearing of 0.25 eV. It passed by those of the host's hops that the potential, corrected by the case's DFT results, put about 0.3 eV or more under their route's top. For some lesser hop it found only a path that stays under the route's top, and no saddle. Hops in which atoms pass from site to site in a ring round the cell, or that take an antisite about half its width from the rest of the defect, were left out. Each relaxed hop was traced from end to end, in steps that move no atom by more than about 1 Å, so a short one may have no points but its ends and its top. No frequencies were calculated. Each energy is a single point on 31 k-points, with a search for lower electronic states, extrapolated from a smearing of 0.15 eV. There the program solves a few k-points and interpolates to the rest, and the search's trials take a coarser mesh. The other methods are such single points on r²SCAN's deciding structures, on 31 k-points, scaled to their own volume of CuAl2: PBEsol (360 eV, lengths × 1.0011) and RPBE (360 eV, lengths × 1.0199). Lengths, charges and moments are r²SCAN's. A route is a chain of hops that carries W on without end, at least partly along the named direction, and its migration barrier is its highest point over that defect's lowest form. A guest and its vacancy or extra atom travel together, within about half the cell's width, so routes on which they part are left out. Of the host's atoms only Cu was sent from site to site, so forms and routes with antisites weren't sought, though any that turned up count. They could raise or lower the barrier. Each migration barrier counts from the lowest state in its own cell, so where the boundary binds the mover it can have a higher one than the crystal and still carry more.", "known_errors": "In random cases without a gap, a second search, twice as hard and on another potential, changed the easiest direction's value by 0.03 eV on average (2% of the mean value), and by over 0.1 eV in 4 of 32, and the other direction's by 0.02 eV on average (1% of the mean value), and by over 0.1 eV in 3 of 32. In tests, mostly of metals' grain boundaries, a new search in a cell of about twice the area changed the easiest direction's value by 0.15 eV on average (8% of the mean value), and by over 0.1 eV in 7 of 12, and the other direction's by 0.13 eV on average (6% of the mean value), and by over 0.1 eV in 3 of 11. One ordered boundary or interface at 0 K isn't a real one, which is more disordered and has many routes. ", "lab_check": "Too few measurements could be compared to pass or fail our migration barriers in conducting compounds. The mean error of r²SCAN was 1.56 eV for 3 loosely measured activation energies of guests in films of TiN (205% of their size, with all of ours too high). Such measurements disagree widely, and a film may have open gaps between its grains.", "clean_boundary": {"method": "r²SCAN", "crystal": "θ phase", "disorientation_deg": 59.03, "energy_J_m2": 0.232, "excess_volume_A": 0.06, "roomiest_hole_radius_A": 2.33, "roomiest_hole_radius_in_the_bulk_A": 1.85, "repeat_in_coincidence_cells": 2, "found_by": "A search of 14,672 trials on interatomic potentials, ranked by the learned PET-MAD, varied the grains' slide, the boundary's number of atoms and its repeat, at the crystal's composition. r²SCAN relaxed the lowest candidates, and this is the lowest of those that ended soundly, or the simplest that ties with it."}, "doubts": ["At the boundary a lone Cu vacancy's lowest route passes through antisites in r²SCAN. Those weren't sought systematically beside the guest, so the guest's barrier may be too high, and its values don't compare with that vacancy's.", "Some of these results are doubtful; see the notes after them."], "in_the_perfect_crystal": [{"defect": "W in place of Cu, with one Cu vacancy", "searched": {"PET-MAD": {"starts": 111, "forms": 44, "paths": 190}, "r²SCAN": {"forms": 6, "paths": 3}}, "forms": [{"form": "A", "W": {"neighbours_A": {"Al": [2.53, 2.65, 2.65, 2.79, 2.79, 2.88, 2.88, 2.88, 2.88, 3.22], "Cu": [2.93, 2.93]}, "next_atom_beyond_those_A": 3.5, "Voronoi_volume_A3": 15.8, "from_the_nearest_Cu_site_A": 2.97, "moment_muB": 0.0}, "antisites": ["Al on Cu, 2.6 Å from the empty site"], "atoms_between_sites": ["Al", "Al", "W"], "element_of_the_empty_site": "Al", "emptiest_Cu_site_before_it_was_emptied": {"neighbours_A": {"Cu": [2.4, 2.4], "Al": [2.56, 2.56, 2.56, 2.56, 2.56, 2.56, 2.56, 2.56]}, "next_atom_beyond_those_A": 4.24, "Voronoi_volume_A3": 12.1}, "nearest_atom_to_that_site_now_A": 0.69, "W_to_that_A": 2.98, "host_atoms_well_off_their_sites": 2, "over_the_lowest_form_eV": {"r²SCAN": 0.0}}, {"form": "B", "W": {"neighbours_A": {"Al": [2.54, 2.62, 2.78, 2.79, 2.83, 2.83, 2.83, 2.94, 2.97, 3.23], "Cu": [2.86, 2.88]}, "next_atom_beyond_those_A": 3.67, "Voronoi_volume_A3": 16.0, "from_the_nearest_Cu_site_A": 2.85, "moment_muB": 0.0}, "antisites": ["Al on Cu, 2.4 Å from the empty site"], "atoms_between_sites": ["W"], "element_of_the_empty_site": "Cu", "emptiest_Cu_site_before_it_was_emptied": {"neighbours_A": {"Cu": [2.4, 2.4], "Al": [2.56, 2.56, 2.56, 2.56, 2.56, 2.56, 2.56, 2.56]}, "next_atom_beyond_those_A": 4.24, "Voronoi_volume_A3": 12.1}, "nearest_atom_to_that_site_now_A": 2.01, "W_to_that_A": 2.88, "host_atoms_well_off_their_sites": 1, "over_the_lowest_form_eV": {"r²SCAN": 0.13}}, {"form": "C", "W": {"neighbours_A": {"Cu": [2.47, 2.47], "Al": [2.6, 2.6, 2.61, 2.61, 2.62, 2.62, 2.64, 2.64]}, "next_atom_beyond_those_A": 4.23, "Voronoi_volume_A3": 13.0, "from_the_nearest_Cu_site_A": 0.09, "Bader_charge_e": -3.59, "moment_muB": 0.0}, "emptiest_Cu_site_before_it_was_emptied": {"neighbours_A": {"Cu": [2.4, 2.4], "Al": [2.56, 2.56, 2.56, 2.56, 2.56, 2.56, 2.56, 2.56]}, "next_atom_beyond_those_A": 4.24, "Voronoi_volume_A3": 12.1}, "nearest_atom_to_that_site_now_A": 2.34, "W_to_that_A": 4.16, "over_the_lowest_form_eV": {"r²SCAN": 0.29}}], "main_hops": [{"hop": 1, "between_forms": ["one that isn't listed", "one that isn't listed"], "atoms_that_move_A": [["Al", 2.45], ["Al", 2.35]], "Al_at_the_top": {"neighbours_A": {"Cu": [2.37, 2.43], "W": [2.63], "Al": [2.63, 2.64, 2.64, 2.74, 2.75, 2.76, 2.92]}, "next_atom_beyond_those_A": 3.93, "Voronoi_volume_A3": 14.5, "moment_muB": 0.0}, "top_over_the_lowest_form_eV": {"r²SCAN": 0.91}}, {"hop": 2, "between_forms": ["A", "C"], "atoms_that_move_A": [["W", 2.92], ["Al", 2.05], ["Al", 2.03]], "W_at_the_top": {"neighbours_A": {"Cu": [2.56, 2.83], "Al": [2.57, 2.59, 2.69, 2.74, 2.76, 2.94, 3.15]}, "next_atom_beyond_those_A": 3.3, "Voronoi_volume_A3": 16.9, "moment_muB": 0.0}, "top_over_its_two_ends_eV": {"r²SCAN": [1.02, 0.73]}, "top_over_the_lowest_form_eV": {"r²SCAN": 1.02}}], "lowest_route_in_any_direction": {"hops_in_a_repeat": 12, "repeat_A": 4.8, "highest_hop": 2, "migration_barrier_eV": {"r²SCAN": 1.02, "PBEsol": 0.85, "RPBE": 0.83}}}], "at_the_boundary": [{"defect": "W in place of Cu, with one Cu vacancy", "searched": {"PET-MAD": {"starts": 716, "forms": 617, "paths": 1029}, "r²SCAN": {"forms": 88, "paths": 47, "further_tops_looked_at": 63}}, "forms": [{"form": "A", "W": {"height_A": 1.86, "neighbours_A": {"Al": [2.54, 2.55, 2.59, 2.6, 2.62, 2.63, 2.63, 2.72, 2.75], "Cu": [2.59, 2.84]}, "next_atom_beyond_those_A": 4.03, "Voronoi_volume_A3": 13.3, "from_the_nearest_Cu_site_A": 0.03, "moment_muB": 0.0}, "antisites": ["Al on Cu, 3.7 Å from the empty site", "Al on Cu, 4.3 Å from the empty site", "Cu on Al, 2.5 Å from the empty site", "Cu on Al, 4.8 Å from the empty site"], "element_of_the_empty_site": "Cu", "emptiest_Cu_site_before_it_was_emptied": {"height_A": 0.03, "neighbours_A": {"Al": [2.43, 2.46, 2.58, 2.59, 2.62, 2.66, 2.77], "Cu": [2.48, 2.72]}, "next_atom_beyond_those_A": 3.1, "Voronoi_volume_A3": 13.8}, "nearest_atom_to_that_site_now_A": 0.67, "W_to_that_A": 2.7, "host_atoms_well_off_their_sites": 4, "over_the_lowest_form_eV": {"r²SCAN": 0.0}}, {"form": "B", "W": {"height_A": 1.73, "neighbours_A": {"Al": [2.55, 2.6, 2.61, 2.62, 2.65, 2.65, 2.69, 2.71, 2.77], "Cu": [2.66, 2.85]}, "next_atom_beyond_those_A": 4.03, "Voronoi_volume_A3": 13.9, "from_the_nearest_Cu_site_A": 0.3, "moment_muB": 0.0}, "emptiest_Cu_site_before_it_was_emptied": {"height_A": 0.07, "neighbours_A": {"Al": [2.41, 2.54, 2.56, 2.61, 2.66, 2.69, 2.83, 2.87, 2.92], "Cu": [2.5, 2.89]}, "next_atom_beyond_those_A": 3.44, "Voronoi_volume_A3": 13.9}, "nearest_atom_to_that_site_now_A": 1.51, "W_to_that_A": 3.61, "host_atoms_well_off_their_sites": 2, "over_the_lowest_form_eV": {"r²SCAN": 0.98}}, {"form": "C", "W": {"height_A": 0.22, "neighbours_A": {"Al": [2.5, 2.55, 2.58, 2.6, 2.62, 2.64, 2.69, 2.95, 3.05], "Cu": [2.86, 2.94, 2.96]}, "next_atom_beyond_those_A": 4.21, "Voronoi_volume_A3": 14.3, "from_the_nearest_Cu_site_A": 0.11, "moment_muB": 0.0}, "emptiest_Cu_site_before_it_was_emptied": {"height_A": 1.95, "neighbours_A": {"Cu": [2.46, 2.52], "Al": [2.46, 2.51, 2.54, 2.55, 2.56, 2.57, 2.62, 2.66]}, "next_atom_beyond_those_A": 3.76, "Voronoi_volume_A3": 12.6}, "nearest_atom_to_that_site_now_A": 2.08, "W_to_that_A": 2.54, "over_the_lowest_form_eV": {"r²SCAN": 1.28}}, {"form": "D", "W": {"height_A": 0.46, "neighbours_A": {"Al": [2.53, 2.59, 2.6, 2.63, 2.67, 2.7, 2.76, 2.78, 2.82], "Cu": [2.69, 2.8]}, "next_atom_beyond_those_A": 4.22, "Voronoi_volume_A3": 14.2, "from_the_nearest_Cu_site_A": 2.51, "moment_muB": 0.0}, "emptiest_Cu_site_before_it_was_emptied": {"height_A": 0.07, "neighbours_A": {"Al": [2.41, 2.54, 2.56, 2.61, 2.66, 2.69, 2.83, 2.87, 2.92], "Cu": [2.5, 2.89]}, "next_atom_beyond_those_A": 3.44, "Voronoi_volume_A3": 13.9}, "nearest_atom_to_that_site_now_A": 1.75, "W_to_that_A": 3.5, "host_atoms_well_off_their_sites": 3, "over_the_lowest_form_eV": {"r²SCAN": 1.32}}, {"form": "E", "W": {"height_A": 0.2, "neighbours_A": {"Al": [2.5, 2.6, 2.61, 2.61, 2.69, 2.7, 2.7, 2.82, 3.02, 3.04], "Cu": [2.99, 3.11, 3.17]}, "next_atom_beyond_those_A": 4.23, "Voronoi_volume_A3": 14.9, "from_the_nearest_Cu_site_A": 0.26, "moment_muB": 0.0}, "antisites": ["Al on Cu, 4.0 Å from the empty site"], "atoms_between_sites": ["Al", "Cu", "Cu"], "element_of_the_empty_site": "Cu", "emptiest_Cu_site_before_it_was_emptied": {"height_A": 1.95, "neighbours_A": {"Cu": [2.46, 2.52], "Al": [2.46, 2.51, 2.54, 2.55, 2.56, 2.57, 2.62, 2.66]}, "next_atom_beyond_those_A": 3.76, "Voronoi_volume_A3": 12.6}, "nearest_atom_to_that_site_now_A": 2.23, "W_to_that_A": 2.51, "host_atoms_well_off_their_sites": 4, "over_the_lowest_form_eV": {"r²SCAN": 1.65}}], "main_hops": [{"hop": 1, "between_forms": ["B", "D"], "atoms_that_move_A": [["W", 2.32], ["Al", 1.41], ["Al", 1.19], ["Al", 1.01]], "W_at_the_top": {"height_A": 1.24, "neighbours_A": {"Al": [2.49, 2.56, 2.59, 2.71, 2.73, 2.78, 2.9, 3.02], "Cu": [2.97]}, "next_atom_beyond_those_A": 3.17, "Voronoi_volume_A3": 16.7, "moment_muB": 0.0}, "top_over_its_two_ends_eV": {"r²SCAN": [1.17, 0.83]}, "top_over_the_lowest_form_eV": {"r²SCAN": 2.16}}, {"hop": 2, "between_forms": ["one that isn't listed", "one that isn't listed"], "atoms_that_move_A": [["Cu", 3.83]], "Cu_at_the_top": {"height_A": 1.73, "neighbours_A": {"Al": [2.31, 2.37, 2.4, 2.44, 2.56], "Cu": [2.52]}, "next_atom_beyond_those_A": 3.17, "Voronoi_volume_A3": 15.4, "moment_muB": 0.0}, "top_over_the_lowest_form_eV": {"r²SCAN": 2.24}}, {"hop": 3, "between_forms": ["one that isn't listed", "one that isn't listed"], "atoms_that_move_A": [["Cu", 3.57]], "Cu_at_the_top": {"height_A": 1.0, "neighbours_A": {"Al": [2.39, 2.4, 2.45, 2.55, 2.71, 2.9], "W": [2.78]}, "next_atom_beyond_those_A": 3.16, "Voronoi_volume_A3": 16.3, "moment_muB": 0.0}, "top_over_the_lowest_form_eV": {"r²SCAN": 2.28}}, {"hop": 4, "between_forms": ["one that isn't listed", "one that isn't listed"], "atoms_that_move_A": [["Cu", 3.82]], "Cu_at_the_top": {"height_A": 0.26, "neighbours_A": {"Al": [2.28, 2.31, 2.33, 2.45, 2.65, 2.72, 2.88], "W": [2.74]}, "next_atom_beyond_those_A": 3.51, "Voronoi_volume_A3": 14.3, "moment_muB": 0.0}, "top_over_the_lowest_form_eV": {"r²SCAN": 2.29}}, {"hop": 5, "between_forms": ["C", "E"], "atoms_that_move_A": [["Cu", 2.37], ["Al", 2.2], ["Cu", 1.09], ["Al", 1.01], ["Al", 0.88]], "Cu_at_the_top": {"height_A": 0.0, "neighbours_A": {"Al": [2.36, 2.42, 2.46, 2.6, 2.68], "Cu": [2.63], "W": [2.66]}, "next_atom_beyond_those_A": 2.97, "Voronoi_volume_A3": 15.2, "moment_muB": -0.0}, "top_over_its_two_ends_eV": {"r²SCAN": [1.02, 0.66]}, "top_over_the_lowest_form_eV": {"r²SCAN": 2.3}}], "lowest_route_along_[1-10]": {"highest_hop": 5, "migration_barrier_eV": {"r²SCAN": 2.3, "PBEsol": 2.41, "RPBE": 2.07}}, "lowest_route_along_[11-1]": {"highest_hop": 5, "migration_barrier_eV": {"r²SCAN": 2.3, "PBEsol": 2.41, "RPBE": 2.07}}}], "result": {"in the perfect crystal": {"migration_barrier_eV": {"r²SCAN": 1.02, "PBEsol": 0.85, "RPBE": 0.83}}, "along [1-10]": {"migration_barrier_eV": {"r²SCAN": 2.3, "PBEsol": 2.41, "RPBE": 2.07}}, "along [11-1]": {"migration_barrier_eV": {"r²SCAN": 2.3, "PBEsol": 2.41, "RPBE": 2.07}}, "segregation_energy_eV_negative_if_bound": {"r²SCAN": -1.55, "PBEsol": -1.94, "RPBE": -1.72}, "easiest_top_over_the_lowest_state_in_the_perfect_crystal_eV": {"r²SCAN": 0.75, "PBEsol": 0.47, "RPBE": 0.36}, "easiest_direction_less_the_perfect_crystal_eV": {"r²SCAN": 1.28, "PBEsol": 1.56, "RPBE": 1.25}, "agreement": "The methods agree on the sign. In r²SCAN, PBEsol and RPBE the migration barrier is higher along the boundary. They span 0.31 eV, or 20% of the largest.", "with_the_segregation_energy_counted": {"about": "That difference plus the segregation energy is the change in the activation energy of the flux that this defect carries, while it's dilute and in equilibrium with the perfect crystal. A strongly bound one soon fills its sites, and then gains less. Another defect may carry more.", "easiest_direction_less_the_perfect_crystal_eV": {"r²SCAN": -0.27, "PBEsol": -0.37, "RPBE": -0.47}, "agreement": "The methods agree on the sign. In r²SCAN, PBEsol and RPBE that flux has a lower activation energy along the boundary. They span 0.20 eV, or 43% of the largest."}, "log10_rates": {"about": "The common logarithm of (kT/h) exp(−E/kT), per second, with that migration barrier as E. The prefactor is assumed, and entropies and correlation are left out, so it may be off by a few powers of ten. It's for a defect that is already there.", "at_100_C": {"easiest direction": {"r²SCAN": -18.2, "PBEsol": -19.7, "RPBE": -15.1, "spread": 4.6}, "perfect crystal": {"r²SCAN": -0.9, "PBEsol": 1.4, "RPBE": 1.7, "spread": 2.6}}, "at_400_C": {"easiest direction": {"r²SCAN": -4.1, "PBEsol": -4.9, "RPBE": -2.4, "spread": 2.5}, "perfect crystal": {"r²SCAN": 5.5, "PBEsol": 6.8, "RPBE": 6.9, "spread": 1.4}}}}, "structures": {"of": "W in place of Cu, with one Cu vacancy, at the boundary, relaxed in r²SCAN", "cell_A": [[8.4873, 4.8752, 0.0], [0.0, 9.7504, 0.0], [0.0, 0.0, 24.1337]], "boundary_at_z_A": 12.07, "symbols": "Al Al Al Al Al Al Al Al Al Al Al Al Al Al Al Cu Cu Cu Cu Cu Cu Cu Cu Cu Cu Cu Al Al Al Al Al Al Al Al Al Al Al Al Al Al Al Al Al Al Al Al Al Al Al Al Al Al Al Al Al Al Al Al Al Al Al Al Al Al Al Al Al Al Al Al Al Al Al Al Al Al Al Al Al Al Al Al Al Al Al Al Al Al Al Al Al Al Al Al Al Al Al Al Al Al Al Al Al Cu Cu Cu Cu Cu Cu Cu Cu Cu Cu Cu Cu Cu Cu Cu Cu Cu Cu Cu Cu Cu Cu Cu Cu Cu Cu Cu Cu Cu Cu Cu Cu Cu W", "lowest_form_A": [[5.26, 6.21, 0.24], [5.37, 11.35, 0.3], [1.02, 3.48, 0.87], [1.04, 8.43, 1.06], [6.68, 4.68, 1.79], [3.84, 9.62, 1.83], [6.82, 9.65, 1.85], [3.94, 4.65, 1.85], [4.6, 9.84, 22.17], [7.44, 8.48, 22.81], [7.35, 13.24, 23.09], [3.24, 3.05, 23.46], [3.14, 7.98, 23.46], [8.26, 5.86, 23.91], [8.46, 10.73, 23.94], [2.21, 10.49, 0.03], [5.4, 8.66, 0.21], [7.33, 7.24, 1.54], [7.44, 12.09, 1.56], [3.24, 7.19, 1.64], [3.24, 2.31, 1.65], [5.28, 12.27, 22.18], [5.28, 7.36, 22.19], [1.08, 7.25, 22.24], [1.07, 2.35, 22.29], [2.49, 5.52, 24.07], [1.13, 5.88, 2.4], [1.09, 1.11, 2.41], [5.35, 12.13, 3.09], [5.32, 7.29, 3.08], [8.26, 13.33, 3.76], [8.25, 8.44, 3.79], [2.42, 3.53, 3.84], [2.44, 8.41, 3.84], [5.34, 4.75, 4.46], [5.37, 9.61, 4.46], [1.11, 1.25, 5.2], [1.11, 6.1, 5.25], [6.7, 7.3, 5.85], [6.74, 12.17, 5.84], [4.0, 7.26, 5.92], [4.02, 2.4, 5.94], [1.13, 8.48, 6.52], [1.11, 3.58, 6.56], [5.35, 4.99, 7.27], [5.35, 9.79, 7.26], [8.31, 11.04, 7.98], [8.32, 6.18, 7.85], [2.5, 10.97, 8.0], [2.49, 6.1, 8.0], [5.35, 7.28, 8.78], [5.29, 12.14, 8.67], [1.08, 8.67, 9.36], [1.08, 3.73, 9.36], [6.66, 9.91, 9.77], [6.78, 5.08, 9.83], [3.51, 9.72, 10.32], [3.55, 4.85, 10.28], [1.11, 6.23, 10.91], [1.08, 1.44, 11.14], [5.79, 13.53, 11.82], [5.73, 8.63, 11.79], [0.09, 8.83, 11.96], [0.07, 3.97, 11.91], [3.08, 7.77, 12.49], [3.12, 2.97, 12.47], [7.36, 11.22, 12.74], [7.32, 6.24, 12.98], [1.77, 9.89, 13.82], [4.44, 5.03, 13.83], [1.75, 5.05, 13.77], [4.44, 9.92, 13.8], [7.33, 8.79, 14.39], [7.34, 13.56, 14.47], [3.08, 2.48, 15.22], [3.1, 7.35, 15.25], [0.23, 1.31, 15.82], [0.22, 6.18, 15.84], [6.01, 11.06, 15.88], [6.01, 6.18, 15.87], [3.11, 9.87, 16.54], [3.1, 4.99, 16.53], [7.35, 13.4, 17.29], [7.36, 8.53, 17.26], [1.75, 7.35, 17.94], [1.75, 2.47, 17.92], [4.47, 7.37, 17.96], [4.46, 12.24, 17.97], [7.36, 6.19, 18.58], [7.36, 11.05, 18.59], [3.12, 9.72, 19.35], [3.12, 4.85, 19.36], [0.19, 3.61, 19.99], [0.2, 8.5, 20.02], [6.03, 3.68, 20.05], [6.02, 8.56, 20.06], [3.12, 7.38, 20.68], [3.12, 2.5, 20.69], [7.37, 5.95, 21.38], [7.38, 10.93, 21.4], [1.72, 4.75, 21.91], [1.75, 9.66, 21.92], [4.54, 4.93, 22.08], [7.45, 6.05, 3.74], [7.5, 10.93, 3.79], [3.22, 6.01, 3.82], [3.24, 10.9, 3.84], [7.48, 4.86, 5.82], [7.49, 9.74, 5.88], [3.24, 9.7, 5.91], [3.22, 4.82, 5.91], [7.46, 8.5, 7.95], [3.24, 8.51, 8.04], [3.25, 3.66, 8.04], [3.17, 2.4, 10.15], [3.25, 7.28, 10.16], [7.42, 7.44, 10.26], [7.47, 13.47, 7.89], [5.16, 11.1, 11.48], [5.22, 6.23, 11.48], [1.0, 7.41, 13.75], [0.99, 2.51, 13.67], [5.2, 7.39, 13.78], [5.19, 12.26, 13.8], [0.98, 8.61, 15.87], [0.97, 3.74, 15.81], [5.24, 8.62, 15.86], [5.22, 3.74, 15.89], [0.98, 9.79, 17.94], [0.99, 4.9, 17.93], [5.24, 4.93, 17.96], [5.24, 9.81, 17.97], [0.99, 1.24, 20.02], [0.99, 6.11, 20.02], [5.25, 6.14, 20.05], [5.25, 11.0, 20.07], [7.4, 2.56, 10.21]], "top_of_the_easiest_route_A": [[5.26, 6.21, 0.24], [5.37, 11.35, 0.3], [1.02, 3.48, 0.87], [1.04, 8.43, 1.06], [6.68, 4.68, 1.79], [3.84, 9.62, 1.83], [6.82, 9.65, 1.85], [3.94, 4.65, 1.85], [4.6, 9.84, 22.17], [7.44, 8.48, 22.81], [7.35, 13.24, 23.09], [3.24, 3.05, 23.46], [3.14, 7.98, 23.46], [8.26, 5.86, 23.91], [8.46, 10.73, 23.94], [2.21, 10.49, 0.03], [5.4, 8.66, 0.21], [7.33, 7.24, 1.54], [7.44, 12.09, 1.56], [3.24, 7.19, 1.64], [3.24, 2.31, 1.65], [5.28, 12.27, 22.18], [5.28, 7.36, 22.19], [1.08, 7.25, 22.24], [1.07, 2.35, 22.29], [2.49, 5.52, 24.07], [1.13, 5.87, 2.38], [1.08, 1.1, 2.4], [5.36, 12.13, 3.07], [5.33, 7.31, 3.07], [8.26, 13.34, 3.76], [8.26, 8.44, 3.78], [2.42, 3.54, 3.8], [2.44, 8.43, 3.82], [5.37, 4.74, 4.42], [5.37, 9.62, 4.45], [1.11, 1.24, 5.19], [1.12, 6.14, 5.2], [6.73, 7.3, 5.88], [6.71, 12.2, 5.86], [4.05, 7.3, 5.83], [4.03, 2.4, 5.86], [1.12, 8.51, 6.55], [1.12, 3.58, 6.49], [5.36, 4.91, 7.24], [5.39, 9.85, 7.29], [8.25, 11.05, 7.88], [8.31, 6.15, 7.93], [2.52, 10.97, 7.95], [2.45, 6.14, 7.7], [5.38, 7.33, 8.52], [5.43, 12.19, 8.68], [1.16, 8.92, 9.45], [1.18, 3.5, 9.26], [6.97, 9.85, 9.93], [6.72, 5.06, 9.89], [4.03, 9.68, 9.88], [3.84, 5.14, 9.76], [1.35, 6.18, 10.12], [1.31, 1.37, 11.14], [5.4, 11.31, 11.49], [5.17, 7.06, 11.19], [-1.19, 8.64, 12.26], [0.56, 4.2, 11.84], [3.11, 8.56, 12.07], [3.07, 3.15, 12.48], [7.6, 11.07, 13.44], [7.42, 6.42, 12.79], [1.26, 9.67, 13.64], [4.7, 4.99, 13.85], [1.76, 4.95, 14.14], [4.52, 9.94, 13.87], [7.4, 8.57, 14.54], [7.31, 13.72, 14.8], [3.15, 2.42, 15.2], [2.9, 7.38, 14.66], [0.25, 1.25, 15.88], [0.2, 6.17, 16.0], [5.97, 11.06, 15.93], [6.03, 6.21, 15.93], [3.1, 9.8, 16.48], [3.1, 5.09, 16.61], [7.35, 13.36, 17.43], [7.32, 8.51, 17.31], [1.77, 7.32, 17.98], [1.76, 2.42, 17.99], [4.46, 7.35, 17.98], [4.46, 12.22, 17.99], [7.37, 6.17, 18.61], [7.36, 10.99, 18.61], [3.12, 9.72, 19.36], [3.12, 4.83, 19.41], [0.19, 3.58, 20.04], [0.2, 8.48, 20.04], [6.03, 3.67, 20.08], [6.01, 8.55, 20.06], [3.12, 7.37, 20.7], [3.12, 2.48, 20.71], [7.37, 5.94, 21.39], [7.38, 10.93, 21.41], [1.72, 4.74, 21.93], [1.76, 9.65, 21.93], [4.53, 4.93, 22.09], [7.45, 6.06, 3.74], [7.5, 10.94, 3.8], [3.23, 6.03, 3.78], [3.23, 10.9, 3.81], [7.49, 4.86, 5.83], [7.49, 9.73, 5.86], [3.26, 9.72, 5.87], [3.25, 4.8, 5.82], [7.5, 13.48, 7.96], [7.52, 8.52, 7.96], [3.22, 8.49, 7.95], [3.26, 3.62, 7.92], [3.39, 2.42, 10.12], [7.54, 7.39, 10.31], [7.6, 12.3, 10.12], [6.56, 9.06, 12.23], [5.06, 4.02, 11.46], [0.88, 7.53, 12.07], [1.06, 2.42, 13.7], [5.2, 7.42, 13.63], [5.36, 12.32, 13.72], [1.01, 8.52, 15.85], [0.99, 3.63, 15.95], [5.2, 8.55, 15.85], [5.16, 3.74, 15.94], [1.0, 9.74, 17.95], [1.0, 4.86, 18.0], [5.23, 4.92, 18.02], [5.21, 9.77, 17.97], [0.99, 1.2, 20.04], [0.98, 6.09, 20.05], [5.24, 6.14, 20.07], [5.24, 10.99, 20.07], [3.0, 5.91, 12.18]]}, "notes_on_the_results": {"doubts": ["For W in place of Cu, with one Cu vacancy, at the boundary: in this narrow cell it can travel through its periodic image, by a closed row of displaced atoms or by leaving a part of itself behind, which is no lone defect's route. Such forms, and the hops whose proposed paths do so, were set aside. ", "For W in place of Cu, with one Cu vacancy, at the boundary: its lowest form has an atom on another element's site, and might come apart. Such forms weren't sought systematically, so other cells may have one that was missed. In r²SCAN, at the relaxations' settings, it lies 0.13 eV under the lowest relaxed form with none, from which its barriers would be that much lower. The relaxed hops of its routes don't pass that form, so its barriers assume equilibrium between the forms, and leaving it may take more.", "For W in place of Cu, with one Cu vacancy, at the boundary: its route along [1-10] passes a form with an atom on another element's site, and such routes weren't sought systematically.", "For W in place of Cu, with one Cu vacancy, at the boundary: its route along [11-1] passes a form with an atom on another element's site, and such routes weren't sought systematically.", "For W in place of Cu, with one Cu vacancy, at the boundary: its highest hop along [1-10] moves 5 atoms at once, by 7.6 Å in all, in a cell only 9.8 Å wide, so its barrier may depend on that width.", "For W in place of Cu, with one Cu vacancy, at the boundary: its highest hop along [11-1] moves 5 atoms at once, by 7.6 Å in all, in a cell only 9.8 Å wide, so its barrier may depend on that width.", "For W in place of Cu, with one Cu vacancy, in the perfect crystal: its lowest form has an atom on another element's site, and might come apart. Such forms weren't sought systematically, so other cells may have one that was missed. In r²SCAN, at the relaxations' settings, it lies 0.20 eV under the lowest relaxed form with none, from which its barriers would be that much lower.", "For W in place of Cu, with one Cu vacancy, in the perfect crystal: its route in any direction passes a form with an atom on another element's site, and such routes weren't sought systematically."]}, "run_times": ["search for forms and paths on the learned potential PET-MAD, 2 runs (137 atoms): 2,636 to 7,809 s each on 16 vCPUs (AMD EPYC).", "r²SCAN relaxations of forms, paths and saddles in the DFT code, 41 runs (137 atoms): 27 to 247 s each on one H100.", "force constants on the learned potential PET-MAD, from which DFT's optimiser starts, 31 runs (137 atoms): 37 to 308 s each on 8 vCPUs (AMD EPYC, Intel Xeon).", "search for forms and paths on the learned potential PET-MAD, 27 runs (95 to 137 atoms): 2 to 2,410 s each on 8 vCPUs (AMD EPYC, Intel Xeon).", "r²SCAN single point, with a search for lower electronic states, in the DFT code, 15 runs (95 to 137 atoms): 19 to 41 s each on one H100.", "PBEsol stresses of the perfect crystal, for its lattice, in the DFT code (6 atoms): 51 s on 16 vCPUs (AMD EPYC).", "PBEsol single point, with a search for lower electronic states, in the DFT code, 5 runs (95 to 137 atoms): 16 to 26 s each on one H100.", "RPBE stresses of the perfect crystal, for its lattice, in the DFT code (6 atoms): 49 s on 16 vCPUs (AMD EPYC).", "RPBE single point, with a search for lower electronic states, in the DFT code, 6 runs (95 to 138 atoms): 15 to 27 s each on one H100.", "r²SCAN single point, with a search for lower electronic states, in the DFT code (138 atoms): 25 s on one H200.", "PBEsol single point, with a search for lower electronic states, in the DFT code (138 atoms): 15 s on one H200.", "r²SCAN relaxations of forms, paths and saddles in the DFT code, 9 runs (95 atoms): 212 to 2,092 s each on 8 vCPUs (AMD EPYC, AMD EPYC 9755).", "r²SCAN single point, with a search for lower electronic states, in the DFT code (96 atoms): 247 s on 8 vCPUs (AMD EPYC).", "PBEsol single point, with a search for lower electronic states, in the DFT code (96 atoms): 120 s on 8 vCPUs (AMD EPYC).", "RPBE single point, with a search for lower electronic states, in the DFT code (96 atoms): 129 s on 8 vCPUs (AMD EPYC)."]}